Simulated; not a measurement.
{"step": "CH3CHCH* → CH2CHCH* + H*", "face": "TaSi₂(10-12)", "about": "Part of a network of reactions for the thermal atomic layer deposition of TaSi2 on itself. The slab was cut from the crystal at rev-vdW-DF2's lattice (a = 4.800, c = 6.586 Å), and is 7.6 Å thick, with its lowest 52% of atoms held and Si outermost. In rev-vdW-DF2 it had the lowest surface energy of 24 endings of 6 low-index faces that aren't polar, each in its smallest cell, at chemical potentials midway between those of the film's equilibria with its two neighbouring solids. In rev-vdW-DF2's tests of this slab with Cl, CO and an adatom, a finer k-mesh than the energies' moved an energy of adsorption by up to 0.009 eV (0.6%), a wider cell (where the site was the same) by 0.01 eV (0.7%), and more held layers by 0.06 eV (3.8%), where the percentages are of those energies' mean size.", "method": "Plane-wave PAW DFT in our DFT code. rev-vdW-DF2 made the structures and vibrations, from starts that learned potentials proposed, and r²SCAN+rVV10, optB88-vdW and RPBE are single points on those structures. optB88-vdW is close kin to rev-vdW-DF2, so their agreement shows little, and RPBE has no dispersion, so it binds large fragments too weakly. A star marks what is adsorbed. Each fragment is alone in its cell on a clean face, where a film that grows is crowded and rough. Energies are electronic, with no zero-point energy unless they say so. The slab is Ta27Si60, with its lowest 45 atoms held, in a cell of 1.53 nm² by 25 Å, with a dipole correction. Its k-mesh is 2×2 shifted for structures and 3×3 shifted for energies, which are extrapolated from a Gaussian smearing of 0.2 eV. Each energy had a search for lower electronic states. rev-vdW-DF2's also tested for a magnet, and the other methods have spin only where it found one. Wavenumbers are with the slab held still, so by the reduced mass the stretch of a bond to one of its atoms is too low, by up to about half where that atom is much the lighter. Reactants and products are each at their lowest found, and apart, from runs that aren't among those timed here. Atoms count as bonded within 1.22 times the sum of their covalent radii plus 0.1 Å, and hollows of different stacking aren't told apart.", "search": "The learned potential PET-MAD began 18 scans and 40 guesses with the bonds half made, and refined the lowest, which it also tried at 24 other places. Another learned potential climbed from 32 copies of the lowest tops. DFT tried 4 of the lowest paths, and a lower one may exist. Moves between sites and conformers are taken to be faster than the step. One calculator jumped between all these structures, which is the likely cause of any warning on its trajectory's energy.", "known_errors": ["Against 15 barriers of small molecules on Ru, Rh, Ir and NiAl, derived from measurements (three are those of functionals that match molecular beams, one of them RPBE), the mean absolute error was 0.41 eV (46% of the mean size) in rev-vdW-DF2, 0.50 (55%) in r²SCAN+rVV10, 0.35 (39%) in optB88-vdW and 0.16 (18%) in RPBE. On average rev-vdW-DF2 put the 7 from the gas 0.56 eV (77%) too low, the 5 splittings on the surface 0.29 eV (31%) too low and the 3 recombinations 0.28 eV (22%) too high. In rev-vdW-DF2, 29 differences between them of over 0.2 eV (0.87 on average) were 58% off, and 86% had the right sign. So rev-vdW-DF2 missed our pass mark (0.2 eV and 25%, with differences under 50% off and 85% right in sign). RPBE met it. Trends between faces are barely tested. No measured case had a halogen, a precursor or a large ligand, or was on Mo or a silicide.", "A random 162 steps were searched again on PET-MAD alone, about three times as hard and from another seed. In rev-vdW-DF2 its top was over 0.1 eV lower (about 14% of a typical barrier) in 24, and that much higher in 11. Only 10 of the lower ones were converged saddles that lead to the products, and those were at most 0.5 eV lower.", "As a test of the program alone, VASP made r²SCAN+rVV10 single points on the same structures for 1099 steps of smaller fragments without spin. Its barriers differed from our DFT code's by a mean 0.004 eV (0.6% of their mean size), and by at most 0.03."], "outcome": "The top is a saddle that was converged on DFT's forces, with a negative curvature along its mode. DFT relaxations from its two sides gave the structures before and after it. Those could stop at 0.05 eV/Å, so either may be a shelf and no true minimum.", "top_above_the_reactants_eV": {"rev-vdW-DF2": 1.3, "r²SCAN+rVV10": 1.45, "optB88-vdW": 1.38, "RPBE": 1.64, "range": "0.34 eV, 24% of their mean size (0.15 eV without RPBE)"}, "reaction_energy_eV": {"rev-vdW-DF2": 0.0, "r²SCAN+rVV10": -0.2, "optB88-vdW": 0.12, "RPBE": 0.23, "range": "0.43 eV, 313% of their mean size (0.32 eV without RPBE)", "signs": "differ"}, "rates": {"about": "By transition-state theory, at kT/h over the highest in free energy of the top and the two sides, with no tunnelling, diffusion or count of equivalent paths. Where two fragments meet, a constant is per site, and is to be multiplied by both coverages. The adsorbate's atoms vibrate harmonically on a rigid slab, with imaginary modes and those under 50 cm⁻¹ raised to that, which understates the entropy of what is loosely bound.", "°C": [200, 300, 400], "forward": {"rev-vdW-DF2_zero_point_change_to_the_top_eV": -0.17, "rev-vdW-DF2_prefactor_over_the_top_at_300_°C_per_s": "8.8e+11", "log10_rate_constant_per_s": {"rev-vdW-DF2": [-0.2, 2.0, 3.5], "r²SCAN+rVV10": [-1.7, 0.7, 2.4], "optB88-vdW": [-1.0, 1.3, 2.9], "RPBE": [-3.8, -1.0, 1.0], "range": [3.6, 3.0, 2.5], "range_without_RPBE": [1.5, 1.3, 1.1]}}, "backward": {"rev-vdW-DF2_zero_point_change_to_the_top_eV": -0.05, "rev-vdW-DF2_prefactor_over_the_top_at_300_°C_per_s": "9.4e+12", "log10_rate_constant_per_s": {"rev-vdW-DF2": [-0.4, 2.0, 3.7], "r²SCAN+rVV10": [-4.1, -1.1, 1.0], "optB88-vdW": [0.0, 2.3, 3.9], "RPBE": [-1.6, 1.0, 2.8], "range": [4.1, 3.4, 2.9], "range_without_RPBE": [4.1, 3.4, 2.9]}}}, "in_rev-vdW-DF2": {"apart": {"CH3CHCH*": "C to 1 Si and 1 Ta; C to 1 Ta", "CH2CHCH*": "C to 1 Si and 1 Ta (×2); C to 1 Ta", "H*": "H to 1 Si and 1 Ta"}, "along_the_path": {"before": {"eV_against_the_top_on_the_structures_mesh": -1.2, "parting_C5–H7_Å": 1.1, "bonded": "C to 1 Si and 1 Ta; C to 1 Ta"}, "top": {"eV_against_the_top_on_the_structures_mesh": 0.0, "parting_C5–H7_Å": 1.68, "bonded": "C to 1 Si and 1 Ta; C to 1 Ta (×2); H to 2 Ta"}, "after": {"eV_against_the_top_on_the_structures_mesh": -0.39, "parting_C5–H7_Å": 3.76, "bonded": "C to 1 Si and 1 Ta; H to 2 Ta"}}, "at_the_top": {"bonds_to_the_slab_Å": {"C1–Si(s)": [1.83], "C1–Ta(s)": [2.48], "C3–Ta(s)": [2.4], "C5–Ta(s)": [2.69], "H7–Ta(s)": [1.98, 2.13]}, "own_bonds_Å": {"C1–H2": 1.1, "C1–C3": 1.42, "C3–H4": 1.09, "C3–C5": 1.42, "C5–H6": 1.09, "C5–H8": 1.09}, "bader_charge_e": -1.23, "bader_charges_e": {"C1": -0.92, "H2": 0.04, "C3": -0.15, "H4": 0.06, "C5": -0.11, "H6": 0.05, "H7": -0.26, "H8": 0.06}, "work_function_eV": {"clean": 4.94, "with_it": 4.55}, "d_band_centre_of_the_bonded_atoms_when_clean_eV": 0.62, "largest_move_of_a_slab_atom_Å": 0.31, "wavenumbers_cm-1": "775i 156 235 246 303 359 458 573 627 769 793 877 950 1027 1141 1187 1193 1244 1386 1445 2935 3004 3059 3093", "structure_Å": "C1 0.00 0.00 0.92; H2 0.89 -0.32 1.49; C3 -1.22 -0.66 1.21; H4 -2.18 -0.16 1.07; C5 -1.19 -2.02 1.61; H6 -2.11 -2.54 1.87; H7 -0.58 -2.94 0.34; H8 -0.29 -2.39 2.12; Ta(s) -0.64 -1.46 -0.97; Si(s) 0.32 1.31 -0.33; Ta(s) 0.71 -4.24 -0.75"}}, "run_times": ["a search for a fragment's poses with the learned potential PET-MAD (95 atoms): 444 s on 16 vCPUs (AMD EPYC).", "a search for a step's saddles with the learned potential PET-MAD (95 atoms): 1,139 s on 16 vCPUs (AMD EPYC).", "rev-vdW-DF2 search for a saddle and its ends in our DFT code, with the learned potential PET-MAD choosing the steps, 2 runs (95 atoms): 596 to 945 s each on 16 vCPUs (AMD EPYC).", "rev-vdW-DF2 relaxation of a slab in our DFT code (87 atoms): 36 s on 16 vCPUs (AMD EPYC).", "rev-vdW-DF2 single point on a slab in our DFT code, with a search for lower electronic states, 3 runs (87 to 95 atoms): 24 to 328 s each on 16 vCPUs (AMD EPYC).", "r²SCAN+rVV10 single point on a slab in our DFT code, with a search for lower electronic states, 2 runs (87 to 95 atoms): 135 to 252 s each on 16 vCPUs (AMD EPYC).", "optB88-vdW single point on a slab in our DFT code, with a search for lower electronic states, 2 runs (87 to 95 atoms): 43 to 110 s each on 16 vCPUs (AMD EPYC).", "RPBE single point on a slab in our DFT code, with a search for lower electronic states, 2 runs (87 to 95 atoms): 48 to 77 s each on 16 vCPUs (AMD EPYC).", "searches for saddles and their ends with a learned potential, and not DFT (95 atoms): 14 s on one shared H100.", "rev-vdW-DF2 force constants of an adsorbate by finite differences in our DFT code, 2 runs (95 atoms): 557 to 759 s each on 16 vCPUs (AMD EPYC)."]}